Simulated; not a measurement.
{"formula": "BaPt4B", "space_group": "Pnma", "property": "electric field gradients and quadrupole couplings", "method": {"name": "r²SCAN", "program": "dft", "known_error": "These runs use's own PAW data, which differ from the ground state's."}, "notes": ["The gradients are for atoms at rest. Vzz is the tensor's principal value of largest size. A coupling is the size of eQVzz/h, for the isotope's tabulated quadrupole moment Q (Stone, IAEA, INDC(NDS)-0833, 2021). A site's number counts its element's sites in the structure's order.", "Spin–orbit coupling is left out, which can move the gradients at and beside Pt. In our tests it moved some heavy elements' by next to nothing, and Bi's in Bi₂Se₃ by over half."], "caution": "Some of these results are doubtful; see the notes after them.", "structure": {"cell": {"a": 6.125, "b": 5.673, "c": 12.094}, "sites": [["Ba", "4c", 0.1869, 0.25, 0.1667], ["Pt", "4c", 0.1012, 0.25, 0.7353], ["Pt", "4c", 0.4298, 0.25, 0.5619], ["Pt", "8d", 0.1729, 0.5074, 0.4172], ["B", "4c", 0.0933, 0.25, 0.55]], "relaxed_in": "r²SCAN", "starting_structure": "a guess, made by putting other elements into another crystal's structure, and relaxing or resizing it with learned potentials"}, "values": {"sites": {"Ba": {"Vzz_1e21_V_per_m2": -11.5, "asymmetry": 0.92, "isotope": "137Ba", "quadrupole_coupling_size_MHz": 65.6, "highest_NQR_line_MHz": 37.1}, "Pt1": {"Vzz_1e21_V_per_m2": -20.8, "asymmetry": 0.91, "Vzz_axis": "at 14° to its shortest bond (to B)"}, "Pt2": {"Vzz_1e21_V_per_m2": -17.3, "asymmetry": 0.51, "Vzz_axis": "at 42° to its shortest bond (to B)"}, "Pt3": {"Vzz_1e21_V_per_m2": -16.1, "asymmetry": 0.67, "Vzz_axis": "at 54° to its shortest bond (to B)"}, "B": {"Vzz_1e21_V_per_m2": -0.56, "asymmetry": 0.62, "isotope": "11B", "quadrupole_coupling_size_MHz": 0.548, "highest_NQR_line_MHz": 0.291}}}, "ground_state": {"method": "r²SCAN", "program": "dft", "energy_above_hull_meV_per_atom": 0, "magnetic_order": "none"}, "notes_on_the_results": {"notes": ["By Löwdin's projections in the DFT code, Pt1's d orbitals hold 9.02 electrons, and dxy + dx²−y² − (dxz + dyz)/2 − dz² is +0.18, with z along the axis of Vzz; Pt2's d orbitals hold 8.98 electrons, and dxy + dx²−y² − (dxz + dyz)/2 − dz² is +0.18, with z along the axis of Vzz; Pt3's d orbitals hold 8.93 electrons, and dxy + dx²−y² − (dxz + dyz)/2 − dz² is +0.17, with z along the axis of Vzz. These counts move charge from anions to cations, so they compare only between sites with like neighbours, and to about 0.03 electron. A positive imbalance makes Vzz more positive, but uneven p orbitals, which aren't counted, often outweigh it.", "The gradient at Pt1, Pt2 and Pt3 is what is left of large parts that cancel.", "At Ba and B, a coarser mesh of k-points may change the gradient by up to a quarter, or by 0.04 × 10²¹ V/m² where it is small.", "We haven't compared a gradient at Pt1, Pt2 and Pt3 with measurement, so the known error doesn't cover it.", "Where the asymmetry is near 1, Vzz's sign and axis say little."]}, "run_times": {"this_property": ["r²SCAN single point with electric field gradients (24 atoms, 448 k-points): 1.8 min on 16 vCPUs (Intel Xeon).", "r²SCAN single point with electric field gradients on a coarser k-mesh as a check (24 atoms, 216 k-points): 2.5 min on 4 vCPUs (Intel Xeon).", "r²SCAN single point (24 atoms, 216 k-points): 46 s on 16 vCPUs (Intel Xeon).", "Together these used 51 vCPU-minutes."]}}